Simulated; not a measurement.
{"series": "Ions by the loss of H from AsH2X, in the gas", "what_changes": "the ligand X", "about": "These values are gathered from the members' own records, and the series may have further members that aren't given here. A pair of members is compared in the methods that have both. The methods disagree on it if two put it in opposite orders, each by more than any stated margin, and it's otherwise too close to tell if one is within that margin. Signs are counted likewise. A percentage is null where the mean size is within the margin. Agreement between methods doesn't show that they're right.", "quantities": [{"quantity": "the threshold at 0 K of dissociative attachment, with the electron on what is lost, in eV", "methods_and_checks": ["A threshold is the least energy that an electron has to bring for the parts at rest, with no barrier or resonance calculated, and a negative one means that the step gives out energy. Single points in PySCF, in a triple-zeta basis with diffuse functions (quadruple zeta for CCSD(T)), on ωB97X-D3(BJ) structures, with a shared spin–orbit shift and, unless the value is vertical, zero-point energy. A member may never have been made. Each ion has the lowest form that any start reached. Other isomers weren't searched for, and may lie lower. Thresholds of attachment aren't checked against measurements."], "members": [{"member": "e⁻ + AsH3 → AsH2 + H⁻ (X = H)", "ωB97M-V": 2.33, "PBE0-D3(BJ)": 2.45, "r²SCAN-D4": 2.38, "B2GP-PLYP-D3(BJ)": 2.52, "CCSD(T)": 2.39}, {"member": "e⁻ + AsH2Me → AsHMe + H⁻ (X = Me)", "ωB97M-V": 2.3, "PBE0-D3(BJ)": 2.4, "r²SCAN-D4": 2.33, "B2GP-PLYP-D3(BJ)": 2.49, "CCSD(T)": 2.36}, {"member": "e⁻ + AsH2Et → AsHEt + H⁻ (X = Et)", "ωB97M-V": 2.32, "PBE0-D3(BJ)": 2.43, "r²SCAN-D4": 2.35, "B2GP-PLYP-D3(BJ)": 2.51, "CCSD(T)": 2.38}, {"member": "e⁻ + AsH2(iPr) → AsH(iPr) + H⁻ (X = iPr, isopropyl)", "ωB97M-V": 2.31, "PBE0-D3(BJ)": 2.41, "r²SCAN-D4": 2.34, "B2GP-PLYP-D3(BJ)": 2.49, "CCSD(T)": 2.37}, {"member": "e⁻ + AsH2(tBu) → AsH(tBu) + H⁻ (X = tBu, tert-butyl)", "ωB97M-V": 2.33, "PBE0-D3(BJ)": 2.43, "r²SCAN-D4": 2.35, "B2GP-PLYP-D3(BJ)": 2.52, "CCSD(T)": 2.39}, {"member": "e⁻ + AsH2(CF3) → AsH(CF3) + H⁻ (X = CF3, trifluoromethyl)", "ωB97M-V": 2.35, "PBE0-D3(BJ)": 2.46, "r²SCAN-D4": 2.39, "B2GP-PLYP-D3(BJ)": 2.54, "CCSD(T)": 2.41}, {"member": "e⁻ + AsH2(vinyl) → AsH(vinyl) + H⁻ (X = vinyl, vinyl)", "ωB97M-V": 2.18, "PBE0-D3(BJ)": 2.25, "r²SCAN-D4": 2.14, "B2GP-PLYP-D3(BJ)": 2.38, "CCSD(T)": 2.24}, {"member": "e⁻ + AsH2Ph → AsHPh + H⁻ (X = Ph)", "ωB97M-V": 2.18, "PBE0-D3(BJ)": 2.26, "r²SCAN-D4": 2.16, "B2GP-PLYP-D3(BJ)": 2.42, "CCSD(T)": 2.24}, {"member": "e⁻ + AsH2(SiH3) → AsH(SiH3) + H⁻ (X = SiH3, silyl)", "ωB97M-V": 2.31, "PBE0-D3(BJ)": 2.43, "r²SCAN-D4": 2.35, "B2GP-PLYP-D3(BJ)": 2.51, "CCSD(T)": 2.38}, {"member": "e⁻ + AsH2(SiMe3) → AsH(SiMe3) + H⁻ (X = SiMe3, trimethylsilyl)", "ωB97M-V": 2.34, "PBE0-D3(BJ)": 2.44, "r²SCAN-D4": 2.37, "B2GP-PLYP-D3(BJ)": 2.52, "CCSD(T)": 2.39}, {"member": "e⁻ + AsH2Cl → AsHCl + H⁻ (X = Cl)", "ωB97M-V": 2.15, "PBE0-D3(BJ)": 2.26, "r²SCAN-D4": 2.18, "B2GP-PLYP-D3(BJ)": 2.34, "CCSD(T)": 2.22}, {"member": "e⁻ + AsH2Br → AsHBr + H⁻ (X = Br)", "ωB97M-V": 2.15, "PBE0-D3(BJ)": 2.25, "r²SCAN-D4": 2.17, "B2GP-PLYP-D3(BJ)": 2.33, "CCSD(T)": 2.21}, {"member": "e⁻ + AsH2I → AsHI + H⁻ (X = I)", "ωB97M-V": 2.15, "PBE0-D3(BJ)": 2.24, "r²SCAN-D4": 2.15, "B2GP-PLYP-D3(BJ)": 2.32, "CCSD(T)": 2.2}, {"member": "e⁻ + AsH2(NCO) → AsH(NCO) + H⁻ (X = NCO, isocyanato)", "ωB97M-V": 2.14, "PBE0-D3(BJ)": 2.24, "r²SCAN-D4": 2.15, "B2GP-PLYP-D3(BJ)": 2.33, "CCSD(T)": 2.22}, {"member": "e⁻ + AsH2(NH2) → AsH(NH2) + H⁻ (X = NH2, amido)", "ωB97M-V": 2.1, "PBE0-D3(BJ)": 2.2, "r²SCAN-D4": 2.11, "B2GP-PLYP-D3(BJ)": 2.29, "CCSD(T)": 2.18}, {"member": "e⁻ + AsH2(NHMe) → AsH(NHMe) + H⁻ (X = NHMe, methylamido)", "ωB97M-V": 2.11, "PBE0-D3(BJ)": 2.2, "r²SCAN-D4": 2.11, "B2GP-PLYP-D3(BJ)": 2.29, "CCSD(T)": 2.19}, {"member": "e⁻ + AsH2(NHtBu) → AsH(NHtBu) + H⁻ (X = NHtBu, tert-butylamido)", "ωB97M-V": 2.07, "PBE0-D3(BJ)": 2.15, "r²SCAN-D4": 2.05, "B2GP-PLYP-D3(BJ)": 2.24, "CCSD(T)": 2.14}, {"member": "e⁻ + AsH2(NMe2) → AsH(NMe2) + H⁻ (X = NMe2, dimethylamido)", "ωB97M-V": 2.08, "PBE0-D3(BJ)": 2.15, "r²SCAN-D4": 2.06, "B2GP-PLYP-D3(BJ)": 2.25, "CCSD(T)": 2.15}, {"member": "e⁻ + AsH2(NEtMe) → AsH(NEtMe) + H⁻ (X = NEtMe, ethylmethylamido)", "ωB97M-V": 2.05, "PBE0-D3(BJ)": 2.13, "r²SCAN-D4": 2.03, "B2GP-PLYP-D3(BJ)": 2.22, "CCSD(T)": 2.12}, {"member": "e⁻ + AsH2(NEt2) → AsH(NEt2) + H⁻ (X = NEt2, diethylamido)", "ωB97M-V": 2.03, "PBE0-D3(BJ)": 2.11, "r²SCAN-D4": 2.01, "B2GP-PLYP-D3(BJ)": 2.2, "CCSD(T)": 2.1}, {"member": "e⁻ + AsH2(NiPr2) → AsH(NiPr2) + H⁻ (X = NiPr2, diisopropylamido)", "ωB97M-V": 1.99, "PBE0-D3(BJ)": 2.06, "r²SCAN-D4": 1.95, "B2GP-PLYP-D3(BJ)": 2.15, "CCSD(T)": 2.04}, {"member": "e⁻ + AsH2(hmds) → AsH(hmds) + H⁻ (X = hmds, bis(trimethylsilyl)amido)", "ωB97M-V": 2.07, "PBE0-D3(BJ)": 2.16, "r²SCAN-D4": 2.06, "B2GP-PLYP-D3(BJ)": 2.25}, {"member": "e⁻ + AsH2(OH) → AsH(OH) + H⁻ (X = OH, hydroxo)", "ωB97M-V": 2.14, "PBE0-D3(BJ)": 2.24, "r²SCAN-D4": 2.15, "B2GP-PLYP-D3(BJ)": 2.33, "CCSD(T)": 2.21}, {"member": "e⁻ + AsH2(OMe) → AsH(OMe) + H⁻ (X = OMe, methoxo)", "ωB97M-V": 2.18, "PBE0-D3(BJ)": 2.28, "r²SCAN-D4": 2.2, "B2GP-PLYP-D3(BJ)": 2.37, "CCSD(T)": 2.25}, {"member": "e⁻ + AsH2(OEt) → AsH(OEt) + H⁻ (X = OEt, ethoxo)", "ωB97M-V": 2.19, "PBE0-D3(BJ)": 2.29, "r²SCAN-D4": 2.21, "B2GP-PLYP-D3(BJ)": 2.39, "CCSD(T)": 2.27}, {"member": "e⁻ + AsH2(OiPr) → AsH(OiPr) + H⁻ (X = OiPr, isopropoxo)", "ωB97M-V": 2.14, "PBE0-D3(BJ)": 2.24, "r²SCAN-D4": 2.15, "B2GP-PLYP-D3(BJ)": 2.33, "CCSD(T)": 2.22}, {"member": "e⁻ + AsH2(OtBu) → AsH(OtBu) + H⁻ (X = OtBu, tert-butoxo)", "ωB97M-V": 2.12, "PBE0-D3(BJ)": 2.21, "r²SCAN-D4": 2.11, "B2GP-PLYP-D3(BJ)": 2.3, "CCSD(T)": 2.19}, {"member": "e⁻ + AsH2(OSiMe3) → AsH(OSiMe3) + H⁻ (X = OSiMe3, trimethylsiloxo)", "ωB97M-V": 2.14, "PBE0-D3(BJ)": 2.24, "r²SCAN-D4": 2.16, "B2GP-PLYP-D3(BJ)": 2.32, "CCSD(T)": 2.21}, {"member": "e⁻ + AsH2(SH) → AsH(SH) + H⁻ (X = SH, sulfanyl)", "ωB97M-V": 2.1, "PBE0-D3(BJ)": 2.19, "r²SCAN-D4": 2.09, "B2GP-PLYP-D3(BJ)": 2.28, "CCSD(T)": 2.16}, {"member": "e⁻ + AsH2(SMe) → AsH(SMe) + H⁻ (X = SMe, methanethiolato)", "ωB97M-V": 2.07, "PBE0-D3(BJ)": 2.15, "r²SCAN-D4": 2.05, "B2GP-PLYP-D3(BJ)": 2.24, "CCSD(T)": 2.13}], "agreement": {"margin": 0.05, "all methods": {"on_each_member's_sign": {"agree": 30, "disagree": 0}, "on_each_pair's_order": {"agree": 276, "disagree": 0, "too_close_to_tell": 159}}, "PBE0-D3(BJ) against ωB97M-V": {"on_each_member's_sign": {"agree": 30, "disagree": 0}, "on_each_pair's_order": {"agree": 280, "disagree": 0, "too_close_to_tell": 155}, "mean_difference": 0.0943, "mean_absolute_difference_as_percent_of_the_mean_size": 4.3, "mean_absolute_difference_in_changes_between_members_as_percent_of_their_mean_size": 12.8}, "r²SCAN-D4 against ωB97M-V": {"on_each_member's_sign": {"agree": 30, "disagree": 0}, "on_each_pair's_order": {"agree": 277, "disagree": 0, "too_close_to_tell": 158}, "mean_difference": 0.00633, "mean_absolute_difference_as_percent_of_the_mean_size": 1.0, "mean_absolute_difference_in_changes_between_members_as_percent_of_their_mean_size": 23.9}, "B2GP-PLYP-D3(BJ) against ωB97M-V": {"on_each_member's_sign": {"agree": 30, "disagree": 0}, "on_each_pair's_order": {"agree": 284, "disagree": 0, "too_close_to_tell": 151}, "mean_difference": 0.185, "mean_absolute_difference_as_percent_of_the_mean_size": 8.5, "mean_absolute_difference_in_changes_between_members_as_percent_of_their_mean_size": 12.4}, "CCSD(T) against ωB97M-V": {"on_each_member's_sign": {"agree": 29, "disagree": 0}, "on_each_pair's_order": {"agree": 259, "disagree": 0, "too_close_to_tell": 147}, "mean_difference": 0.0659, "mean_absolute_difference_as_percent_of_the_mean_size": 3.0, "mean_absolute_difference_in_changes_between_members_as_percent_of_their_mean_size": 8.5}}}, {"quantity": "the threshold at 0 K of dissociative ionisation, in eV", "methods_and_checks": ["A threshold is the least energy that an electron has to bring for the parts at rest, with no barrier or resonance calculated, and a negative one means that the step gives out energy. Single points in PySCF, in a triple-zeta basis with diffuse functions (quadruple zeta for CCSD(T)), on ωB97X-D3(BJ) structures, with a shared spin–orbit shift and, unless the value is vertical, zero-point energy. A member may never have been made. Each ion has the lowest form that any start reached. Other isomers weren't searched for, and may lie lower. The check that follows covers only the members that are marked as within it. On 16 measured thresholds of dissociative ionisation (of halomethanes, three hydrides and three carbonyls), ωB97M-V is off by a mean of 0.25 eV (2.1%), which passes the limit of 3% that was set beforehand, as do its trends."], "members": [{"member": "e⁻ + AsH3 → AsH2⁺ + H + 2 e⁻ (X = H)", "note": "It's within the check.", "ωB97M-V": 12.41, "PBE0-D3(BJ)": 12.53, "r²SCAN-D4": 12.72, "B2GP-PLYP-D3(BJ)": 12.38, "CCSD(T)": 12.46}, {"member": "e⁻ + AsH2Me → AsHMe⁺ + H + 2 e⁻ (X = Me)", "ωB97M-V": 11.49, "PBE0-D3(BJ)": 11.54, "r²SCAN-D4": 11.68, "B2GP-PLYP-D3(BJ)": 11.48, "CCSD(T)": 11.59}, {"member": "e⁻ + AsH2Et → AsHEt⁺ + H + 2 e⁻ (X = Et)", "ωB97M-V": 10.95, "PBE0-D3(BJ)": 10.9, "r²SCAN-D4": 10.99, "B2GP-PLYP-D3(BJ)": 10.95, "CCSD(T)": 11.07}, {"member": "e⁻ + AsH2(iPr) → AsH(iPr)⁺ (rearranged) + H + 2 e⁻ (X = iPr, isopropyl)", "note": "AsH(iPr)⁺ has 1 new As–C contact at a bonding distance (2.23 Å). So this value isn't comparable with an intact ion's.", "ωB97M-V": 10.8, "PBE0-D3(BJ)": 10.72, "r²SCAN-D4": 10.82, "B2GP-PLYP-D3(BJ)": 10.79, "CCSD(T)": 10.93}, {"member": "e⁻ + AsH2(tBu) → AsH(tBu)⁺ (rearranged) + H + 2 e⁻ (X = tBu, tert-butyl)", "note": "AsH(tBu)⁺ has 1 new As–C contact at a bonding distance (2.23 Å). So this value isn't comparable with an intact ion's.", "ωB97M-V": 10.73, "PBE0-D3(BJ)": 10.63, "r²SCAN-D4": 10.74, "B2GP-PLYP-D3(BJ)": 10.72, "CCSD(T)": 10.87}, {"member": "e⁻ + AsH2(CF3) → AsH(CF3)⁺ (rearranged) + H + 2 e⁻ (X = CF3, trifluoromethyl)", "note": "AsH(CF3)⁺ has 1 stretched or broken F–C bond (2.69 Å) and 1 new As–F contact at a bonding distance (1.71 Å). So this value isn't comparable with an intact ion's.", "ωB97M-V": 11.88, "PBE0-D3(BJ)": 11.91, "r²SCAN-D4": 11.89, "B2GP-PLYP-D3(BJ)": 11.82, "CCSD(T)": 11.94}, {"member": "e⁻ + AsH2(vinyl) → AsH(vinyl)⁺ + H + 2 e⁻ (X = vinyl, vinyl)", "ωB97M-V": 11.02, "PBE0-D3(BJ)": 11.01, "r²SCAN-D4": 11.11, "B2GP-PLYP-D3(BJ)": 10.93, "CCSD(T)": 11.11}, {"member": "e⁻ + AsH2Ph → AsHPh⁺ + H + 2 e⁻ (X = Ph)", "ωB97M-V": 10.54, "PBE0-D3(BJ)": 10.45, "r²SCAN-D4": 10.5, "B2GP-PLYP-D3(BJ)": 10.39, "CCSD(T)": 10.58}, {"member": "e⁻ + AsH2(SiH3) → AsH(SiH3)⁺ (rearranged) + H + 2 e⁻ (X = SiH3, silyl)", "note": "AsH(SiH3)⁺ has 1 stretched or broken Si–H bond (2.74 Å) and 1 new As–H contact at a bonding distance (1.51 Å). So this value isn't comparable with an intact ion's.", "ωB97M-V": 11.11, "PBE0-D3(BJ)": 11.08, "r²SCAN-D4": 11.16, "B2GP-PLYP-D3(BJ)": 11.03, "CCSD(T)": 11.19}, {"member": "e⁻ + AsH2(SiMe3) → AsH(SiMe3)⁺ (rearranged) + H + 2 e⁻ (X = SiMe3, trimethylsilyl)", "note": "AsH(SiMe3)⁺ has 1 new As–C contact at a bonding distance (2.06 Å). So this value isn't comparable with an intact ion's.", "ωB97M-V": 10.45, "PBE0-D3(BJ)": 10.36, "r²SCAN-D4": 10.45, "B2GP-PLYP-D3(BJ)": 10.45, "CCSD(T)": 10.61}, {"member": "e⁻ + AsH2Br → AsHBr⁺ + H + 2 e⁻ (X = Br)", "ωB97M-V": 11.65, "PBE0-D3(BJ)": 11.64, "r²SCAN-D4": 11.72, "B2GP-PLYP-D3(BJ)": 11.56, "CCSD(T)": 11.66}, {"member": "e⁻ + AsH2I → AsHI⁺ + H + 2 e⁻ (X = I)", "ωB97M-V": 11.42, "PBE0-D3(BJ)": 11.35, "r²SCAN-D4": 11.41, "B2GP-PLYP-D3(BJ)": 11.26, "CCSD(T)": 11.34}, {"member": "e⁻ + AsH2(NCO) → AsH(NCO)⁺ + H + 2 e⁻ (X = NCO, isocyanato)", "ωB97M-V": 11.41, "PBE0-D3(BJ)": 11.44, "r²SCAN-D4": 11.49, "B2GP-PLYP-D3(BJ)": 11.36, "CCSD(T)": 11.46}, {"member": "e⁻ + AsH2(NH2) → AsH(NH2)⁺ + H + 2 e⁻ (X = NH2, amido)", "ωB97M-V": 10.22, "PBE0-D3(BJ)": 10.24, "r²SCAN-D4": 10.3, "B2GP-PLYP-D3(BJ)": 10.14, "CCSD(T)": 10.24}, {"member": "e⁻ + AsH2(NHMe) → AsH(NHMe)⁺ + H + 2 e⁻ (X = NHMe, methylamido)", "ωB97M-V": 9.88, "PBE0-D3(BJ)": 9.86, "r²SCAN-D4": 9.88, "B2GP-PLYP-D3(BJ)": 9.75, "CCSD(T)": 9.86}, {"member": "e⁻ + AsH2(NHtBu) → AsH(NHtBu)⁺ + H + 2 e⁻ (X = NHtBu, tert-butylamido)", "ωB97M-V": 9.55, "PBE0-D3(BJ)": 9.49, "r²SCAN-D4": 9.5, "B2GP-PLYP-D3(BJ)": 9.4, "CCSD(T)": 9.53}, {"member": "e⁻ + AsH2(NMe2) → AsH(NMe2)⁺ + H + 2 e⁻ (X = NMe2, dimethylamido)", "ωB97M-V": 9.61, "PBE0-D3(BJ)": 9.56, "r²SCAN-D4": 9.56, "B2GP-PLYP-D3(BJ)": 9.44, "CCSD(T)": 9.54}, {"member": "e⁻ + AsH2(NEtMe) → AsH(NEtMe)⁺ + H + 2 e⁻ (X = NEtMe, ethylmethylamido)", "ωB97M-V": 9.48, "PBE0-D3(BJ)": 9.41, "r²SCAN-D4": 9.41, "B2GP-PLYP-D3(BJ)": 9.31, "CCSD(T)": 9.42}, {"member": "e⁻ + AsH2(NEt2) → AsH(NEt2)⁺ + H + 2 e⁻ (X = NEt2, diethylamido)", "ωB97M-V": 9.38, "PBE0-D3(BJ)": 9.31, "r²SCAN-D4": 9.3, "B2GP-PLYP-D3(BJ)": 9.19, "CCSD(T)": 9.32}, {"member": "e⁻ + AsH2(NiPr2) → AsH(NiPr2)⁺ + H + 2 e⁻ (X = NiPr2, diisopropylamido)", "ωB97M-V": 9.21, "PBE0-D3(BJ)": 9.13, "r²SCAN-D4": 9.11, "B2GP-PLYP-D3(BJ)": 9.01, "CCSD(T)": 9.14}, {"member": "e⁻ + AsH2(hmds) → AsH(hmds)⁺ + H + 2 e⁻ (X = hmds, bis(trimethylsilyl)amido)", "ωB97M-V": 9.47, "PBE0-D3(BJ)": 9.4, "r²SCAN-D4": 9.42, "B2GP-PLYP-D3(BJ)": 9.34}, {"member": "e⁻ + AsH2(OH) → AsH(OH)⁺ + H + 2 e⁻ (X = OH, hydroxo)", "ωB97M-V": 11.16, "PBE0-D3(BJ)": 11.22, "r²SCAN-D4": 11.29, "B2GP-PLYP-D3(BJ)": 11.11, "CCSD(T)": 11.21}, {"member": "e⁻ + AsH2(OMe) → AsH(OMe)⁺ + H + 2 e⁻ (X = OMe, methoxo)", "ωB97M-V": 10.85, "PBE0-D3(BJ)": 10.88, "r²SCAN-D4": 10.92, "B2GP-PLYP-D3(BJ)": 10.75, "CCSD(T)": 10.87}, {"member": "e⁻ + AsH2(OEt) → AsH(OEt)⁺ + H + 2 e⁻ (X = OEt, ethoxo)", "ωB97M-V": 10.72, "PBE0-D3(BJ)": 10.71, "r²SCAN-D4": 10.74, "B2GP-PLYP-D3(BJ)": 10.62, "CCSD(T)": 10.75}, {"member": "e⁻ + AsH2(OiPr) → AsH(OiPr)⁺ + H + 2 e⁻ (X = OiPr, isopropoxo)", "ωB97M-V": 10.57, "PBE0-D3(BJ)": 10.55, "r²SCAN-D4": 10.56, "B2GP-PLYP-D3(BJ)": 10.46, "CCSD(T)": 10.6}, {"member": "e⁻ + AsH2(OtBu) → AsH(OtBu)⁺ + H + 2 e⁻ (X = OtBu, tert-butoxo)", "ωB97M-V": 10.38, "PBE0-D3(BJ)": 10.36, "r²SCAN-D4": 10.37, "B2GP-PLYP-D3(BJ)": 10.26, "CCSD(T)": 10.41}, {"member": "e⁻ + AsH2(OSiMe3) → AsH(OSiMe3)⁺ + H + 2 e⁻ (X = OSiMe3, trimethylsiloxo)", "ωB97M-V": 10.51, "PBE0-D3(BJ)": 10.49, "r²SCAN-D4": 10.54, "B2GP-PLYP-D3(BJ)": 10.43, "CCSD(T)": 10.56}, {"member": "e⁻ + AsH2(SH) → AsH(SH)⁺ + H + 2 e⁻ (X = SH, sulfanyl)", "ωB97M-V": 10.88, "PBE0-D3(BJ)": 10.88, "r²SCAN-D4": 10.92, "B2GP-PLYP-D3(BJ)": 10.79, "CCSD(T)": 10.9}, {"member": "e⁻ + AsH2(SMe) → AsH(SMe)⁺ + H + 2 e⁻ (X = SMe, methanethiolato)", "ωB97M-V": 10.41, "PBE0-D3(BJ)": 10.37, "r²SCAN-D4": 10.38, "B2GP-PLYP-D3(BJ)": 10.29, "CCSD(T)": 10.41}], "agreement": {"margin": 0.05, "all methods": {"on_each_member's_sign": {"agree": 29, "disagree": 0}, "on_each_pair's_order": {"agree": 381, "disagree": 3, "too_close_to_tell": 22}}, "PBE0-D3(BJ) against ωB97M-V": {"on_each_member's_sign": {"agree": 29, "disagree": 0}, "on_each_pair's_order": {"agree": 392, "disagree": 0, "too_close_to_tell": 14}, "mean_difference": -0.0248, "mean_absolute_difference_as_percent_of_the_mean_size": 0.5, "mean_absolute_difference_in_changes_between_members_as_percent_of_their_mean_size": 6.4}, "r²SCAN-D4 against ωB97M-V": {"on_each_member's_sign": {"agree": 29, "disagree": 0}, "on_each_pair's_order": {"agree": 392, "disagree": 0, "too_close_to_tell": 14}, "mean_difference": 0.0255, "mean_absolute_difference_as_percent_of_the_mean_size": 0.6, "mean_absolute_difference_in_changes_between_members_as_percent_of_their_mean_size": 9.7}, "B2GP-PLYP-D3(BJ) against ωB97M-V": {"on_each_member's_sign": {"agree": 29, "disagree": 0}, "on_each_pair's_order": {"agree": 388, "disagree": 1, "too_close_to_tell": 17}, "mean_difference": -0.0941, "mean_absolute_difference_as_percent_of_the_mean_size": 0.9, "mean_absolute_difference_in_changes_between_members_as_percent_of_their_mean_size": 7.4}, "CCSD(T) against ωB97M-V": {"on_each_member's_sign": {"agree": 28, "disagree": 0}, "on_each_pair's_order": {"agree": 360, "disagree": 0, "too_close_to_tell": 18}, "mean_difference": 0.0321, "mean_absolute_difference_as_percent_of_the_mean_size": 0.6, "mean_absolute_difference_in_changes_between_members_as_percent_of_their_mean_size": 8.4}}}, {"quantity": "the threshold at 0 K of dissociative attachment, with the electron on what remains, in eV", "methods_and_checks": ["A threshold is the least energy that an electron has to bring for the parts at rest, with no barrier or resonance calculated, and a negative one means that the step gives out energy. Single points in PySCF, in a triple-zeta basis with diffuse functions (quadruple zeta for CCSD(T)), on ωB97X-D3(BJ) structures, with a shared spin–orbit shift and, unless the value is vertical, zero-point energy. A member may never have been made. Each ion has the lowest form that any start reached. Other isomers weren't searched for, and may lie lower. Thresholds of attachment aren't checked against measurements."], "members": [{"member": "e⁻ + AsH3 → AsH2⁻ + H (X = H)", "ωB97M-V": 1.91, "PBE0-D3(BJ)": 1.87, "r²SCAN-D4": 1.89, "B2GP-PLYP-D3(BJ)": 1.9, "CCSD(T)": 1.89}, {"member": "e⁻ + AsH2Me → AsHMe⁻ + H (X = Me)", "ωB97M-V": 2.18, "PBE0-D3(BJ)": 2.16, "r²SCAN-D4": 2.18, "B2GP-PLYP-D3(BJ)": 2.17, "CCSD(T)": 2.16}, {"member": "e⁻ + AsH2Et → AsHEt⁻ + H (X = Et)", "ωB97M-V": 2.11, "PBE0-D3(BJ)": 2.08, "r²SCAN-D4": 2.09, "B2GP-PLYP-D3(BJ)": 2.09, "CCSD(T)": 2.07}, {"member": "e⁻ + AsH2(iPr) → AsH(iPr)⁻ + H (X = iPr, isopropyl)", "ωB97M-V": 2.04, "PBE0-D3(BJ)": 2.03, "r²SCAN-D4": 2.04, "B2GP-PLYP-D3(BJ)": 2.02, "CCSD(T)": 2.01}, {"member": "e⁻ + AsH2(tBu) → AsH(tBu)⁻ + H (X = tBu, tert-butyl)", "ωB97M-V": 2.01, "PBE0-D3(BJ)": 2.0, "r²SCAN-D4": 2.0, "B2GP-PLYP-D3(BJ)": 2.0, "CCSD(T)": 1.97}, {"member": "e⁻ + AsH2(CF3) → AsH(CF3)⁻ + H (X = CF3, trifluoromethyl)", "ωB97M-V": 1.18, "PBE0-D3(BJ)": 1.2, "r²SCAN-D4": 1.21, "B2GP-PLYP-D3(BJ)": 1.17, "CCSD(T)": 1.17}, {"member": "e⁻ + AsH2(vinyl) → AsH(vinyl)⁻ + H (X = vinyl, vinyl)", "ωB97M-V": 1.72, "PBE0-D3(BJ)": 1.62, "r²SCAN-D4": 1.59, "B2GP-PLYP-D3(BJ)": 1.67, "CCSD(T)": 1.69}, {"member": "e⁻ + AsH2Ph → AsHPh⁻ + H (X = Ph)", "ωB97M-V": 1.57, "PBE0-D3(BJ)": 1.47, "r²SCAN-D4": 1.42, "B2GP-PLYP-D3(BJ)": 1.5, "CCSD(T)": 1.51}, {"member": "e⁻ + AsH2(SiH3) → AsH(SiH3)⁻ + H (X = SiH3, silyl)", "ωB97M-V": 1.36, "PBE0-D3(BJ)": 1.31, "r²SCAN-D4": 1.32, "B2GP-PLYP-D3(BJ)": 1.35, "CCSD(T)": 1.33}, {"member": "e⁻ + AsH2(SiMe3) → AsH(SiMe3)⁻ + H (X = SiMe3, trimethylsilyl)", "ωB97M-V": 1.55, "PBE0-D3(BJ)": 1.54, "r²SCAN-D4": 1.54, "B2GP-PLYP-D3(BJ)": 1.52, "CCSD(T)": 1.48}, {"member": "e⁻ + AsH2Br → AsHBr⁻ + H (X = Br)", "ωB97M-V": 1.31, "PBE0-D3(BJ)": 1.31, "r²SCAN-D4": 1.35, "B2GP-PLYP-D3(BJ)": 1.3, "CCSD(T)": 1.3}, {"member": "e⁻ + AsH2I → AsHI⁻ + H (X = I)", "ωB97M-V": 1.18, "PBE0-D3(BJ)": 1.18, "r²SCAN-D4": 1.22, "B2GP-PLYP-D3(BJ)": 1.18, "CCSD(T)": 1.18}, {"member": "e⁻ + AsH2(NCO) → AsH(NCO)⁻ + H (X = NCO, isocyanato)", "ωB97M-V": 1.25, "PBE0-D3(BJ)": 1.24, "r²SCAN-D4": 1.3, "B2GP-PLYP-D3(BJ)": 1.23, "CCSD(T)": 1.23}, {"member": "e⁻ + AsH2(NH2) → AsH(NH2)⁻ + H (X = NH2, amido)", "ωB97M-V": 2.09, "PBE0-D3(BJ)": 2.08, "r²SCAN-D4": 2.1, "B2GP-PLYP-D3(BJ)": 2.09, "CCSD(T)": 2.09}, {"member": "e⁻ + AsH2(NHMe) → AsH(NHMe)⁻ + H (X = NHMe, methylamido)", "ωB97M-V": 2.03, "PBE0-D3(BJ)": 2.0, "r²SCAN-D4": 2.02, "B2GP-PLYP-D3(BJ)": 2.02, "CCSD(T)": 2.01}, {"member": "e⁻ + AsH2(NHtBu) → AsH(NHtBu)⁻ + H (X = NHtBu, tert-butylamido)", "ωB97M-V": 1.95, "PBE0-D3(BJ)": 1.93, "r²SCAN-D4": 1.93, "B2GP-PLYP-D3(BJ)": 1.95, "CCSD(T)": 1.92}, {"member": "e⁻ + AsH2(NMe2) → AsH(NMe2)⁻ + H (X = NMe2, dimethylamido)", "ωB97M-V": 1.91, "PBE0-D3(BJ)": 1.9, "r²SCAN-D4": 1.91, "B2GP-PLYP-D3(BJ)": 1.91, "CCSD(T)": 1.9}, {"member": "e⁻ + AsH2(NEtMe) → AsH(NEtMe)⁻ + H (X = NEtMe, ethylmethylamido)", "ωB97M-V": 1.88, "PBE0-D3(BJ)": 1.85, "r²SCAN-D4": 1.86, "B2GP-PLYP-D3(BJ)": 1.87, "CCSD(T)": 1.85}, {"member": "e⁻ + AsH2(NEt2) → AsH(NEt2)⁻ + H (X = NEt2, diethylamido)", "ωB97M-V": 1.85, "PBE0-D3(BJ)": 1.82, "r²SCAN-D4": 1.83, "B2GP-PLYP-D3(BJ)": 1.84, "CCSD(T)": 1.83}, {"member": "e⁻ + AsH2(NiPr2) → AsH(NiPr2)⁻ + H (X = NiPr2, diisopropylamido)", "ωB97M-V": 1.87, "PBE0-D3(BJ)": 1.85, "r²SCAN-D4": 1.85, "B2GP-PLYP-D3(BJ)": 1.88, "CCSD(T)": 1.85}, {"member": "e⁻ + AsH2(hmds) → AsH(hmds)⁻ + H (X = hmds, bis(trimethylsilyl)amido)", "ωB97M-V": 1.5, "PBE0-D3(BJ)": 1.51, "r²SCAN-D4": 1.5, "B2GP-PLYP-D3(BJ)": 1.5}, {"member": "e⁻ + AsH2(OH) → AsH(OH)⁻ + H (X = OH, hydroxo)", "ωB97M-V": 1.97, "PBE0-D3(BJ)": 1.95, "r²SCAN-D4": 1.98, "B2GP-PLYP-D3(BJ)": 1.97, "CCSD(T)": 1.97}, {"member": "e⁻ + AsH2(OMe) → AsH(OMe)⁻ + H (X = OMe, methoxo)", "ωB97M-V": 1.93, "PBE0-D3(BJ)": 1.9, "r²SCAN-D4": 1.93, "B2GP-PLYP-D3(BJ)": 1.93, "CCSD(T)": 1.93}, {"member": "e⁻ + AsH2(OEt) → AsH(OEt)⁻ + H (X = OEt, ethoxo)", "ωB97M-V": 1.92, "PBE0-D3(BJ)": 1.9, "r²SCAN-D4": 1.93, "B2GP-PLYP-D3(BJ)": 1.93, "CCSD(T)": 1.92}, {"member": "e⁻ + AsH2(OiPr) → AsH(OiPr)⁻ + H (X = OiPr, isopropoxo)", "ωB97M-V": 1.87, "PBE0-D3(BJ)": 1.85, "r²SCAN-D4": 1.87, "B2GP-PLYP-D3(BJ)": 1.88, "CCSD(T)": 1.87}, {"member": "e⁻ + AsH2(OtBu) → AsH(OtBu)⁻ + H (X = OtBu, tert-butoxo)", "ωB97M-V": 1.86, "PBE0-D3(BJ)": 1.84, "r²SCAN-D4": 1.85, "B2GP-PLYP-D3(BJ)": 1.87, "CCSD(T)": 1.85}, {"member": "e⁻ + AsH2(OSiMe3) → AsH(OSiMe3)⁻ + H (X = OSiMe3, trimethylsiloxo)", "ωB97M-V": 1.75, "PBE0-D3(BJ)": 1.76, "r²SCAN-D4": 1.77, "B2GP-PLYP-D3(BJ)": 1.76, "CCSD(T)": 1.74}, {"member": "e⁻ + AsH2(SH) → AsH(SH)⁻ + H (X = SH, sulfanyl)", "ωB97M-V": 1.5, "PBE0-D3(BJ)": 1.48, "r²SCAN-D4": 1.5, "B2GP-PLYP-D3(BJ)": 1.49, "CCSD(T)": 1.49}, {"member": "e⁻ + AsH2(SMe) → AsH(SMe)⁻ + H (X = SMe, methanethiolato)", "ωB97M-V": 1.5, "PBE0-D3(BJ)": 1.46, "r²SCAN-D4": 1.48, "B2GP-PLYP-D3(BJ)": 1.47, "CCSD(T)": 1.46}], "agreement": {"margin": 0.05, "all methods": {"on_each_member's_sign": {"agree": 29, "disagree": 0}, "on_each_pair's_order": {"agree": 336, "disagree": 3, "too_close_to_tell": 67}}, "PBE0-D3(BJ) against ωB97M-V": {"on_each_member's_sign": {"agree": 29, "disagree": 0}, "on_each_pair's_order": {"agree": 345, "disagree": 0, "too_close_to_tell": 61}, "mean_difference": -0.0228, "mean_absolute_difference_as_percent_of_the_mean_size": 1.5, "mean_absolute_difference_in_changes_between_members_as_percent_of_their_mean_size": 8.0}, "r²SCAN-D4 against ωB97M-V": {"on_each_member's_sign": {"agree": 29, "disagree": 0}, "on_each_pair's_order": {"agree": 347, "disagree": 3, "too_close_to_tell": 56}, "mean_difference": -0.01, "mean_absolute_difference_as_percent_of_the_mean_size": 1.4, "mean_absolute_difference_in_changes_between_members_as_percent_of_their_mean_size": 11.8}, "B2GP-PLYP-D3(BJ) against ωB97M-V": {"on_each_member's_sign": {"agree": 29, "disagree": 0}, "on_each_pair's_order": {"agree": 346, "disagree": 0, "too_close_to_tell": 60}, "mean_difference": -0.01, "mean_absolute_difference_as_percent_of_the_mean_size": 0.8, "mean_absolute_difference_in_changes_between_members_as_percent_of_their_mean_size": 5.5}, "CCSD(T) against ωB97M-V": {"on_each_member's_sign": {"agree": 28, "disagree": 0}, "on_each_pair's_order": {"agree": 321, "disagree": 0, "too_close_to_tell": 57}, "mean_difference": -0.0207, "mean_absolute_difference_as_percent_of_the_mean_size": 1.2, "mean_absolute_difference_in_changes_between_members_as_percent_of_their_mean_size": 6.0}}}]}